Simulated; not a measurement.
{"molecule": "AlCl3(py)", "what": "The cross section and rate for the ionisation of trichloro(pyridine)aluminium by electrons, with its polarisability, in the gas", "formula": "C5H5AlCl3N", "ligands": {"py": "pyridine"}, "about": "Each species is calculated as one molecule in vacuum, in its lowest form found. Molecules are chosen to fill series, and some have never been made.", "series": ["The ions of MCl3(py), in the gas", "The ions of Al(py)X3, in the gas", "The ions of AlCl3L (L neutral), in the gas"], "method": {"structure": "The lowest form found of the neutral, a singlet, from starts that the learned potential OrbMol-v2 proposed. It was relaxed in ωB97X-D3(BJ), in PySCF.", "cross_section": "The binary-encounter-Bethe (BEB) model of Kim and Rudd (Phys. Rev. A 50, 3954), a formula with no fitted constant, on the binding and kinetic energies of Hartree–Fock orbitals from PySCF 2.15.1. Those are in def2-TZVP. The level with the largest share (94%) of the orbital that ωB97X-D3(BJ)'s ion lacks is moved to ωB97M-V's vertical ionisation energy, as is any that lies above that, and the others keep Hartree–Fock's energies, which are often too deep. The rates depend strongly on those levels, so they're rougher than the peak. It's the total over all the ions that a collision gives, but leaves out excitation followed by autoionisation. Orbitals of like energies are listed together. Atoms beyond Ne have that basis uncontracted, and SBKJC core potentials, after Huo and Kim (Chem. Phys. Lett. 319, 576). Ionisation from those cores is left out.", "on_G₀W₀'s_levels": "The same sum, on ωB97X-D3(BJ)'s orbitals in that basis, with their binding energies from PySCF's G₀W₀ (density-fitted, by analytic continuation), and with no level moved. Each estimates a band of the photoelectron spectrum, without spin–orbit coupling, though beyond about 20 eV a real band often breaks up into satellites. Levels that DFT puts deeper than 40 eV only keep DFT's energies, and are marked so. A level's make-up is Löwdin's, in the free atoms' orbitals.", "dipole_and_polarisability": "ωB97M-V without its VV10 term, in PySCF, with all electrons in x2c-TZVPPall and diffuse functions. The polarisability is the electronic part alone, from the dipole in small static fields."}, "checks_against_measurements": ["On 13 measured peak cross sections of main-group molecules (etchants, CO2 and halides of Si, Ga, Ge and Sn), BEB on Hartree–Fock's levels is off by a mean of 1.54 Å² (20.6%), and it misses the limits that were set beforehand (20% in values, 50% in their differences, and 85% of those with the right sign). Its mean signed error is -9.8%, and its largest is 3.71 Å². Its differences between related molecules are 38% off, and 10 of the 11 that are clearly not zero have the right sign. On those 13, BEB on G₀W₀'s levels is off by 22.7%, and misses the limits too. On 7 more (alcohols, oxides of nitrogen and C2H2), which are too few to judge, the two are off by 12.5% and 20.6%, or 16.1% and 19.5% with a rough value for SiMe4.", "The rates, and the cross sections away from the peak, aren't checked.", "On 240 measured photoelectron bands up to 20 eV, of 50 small closed-shell molecules with no metal (matched in order), G₀W₀ is off by a mean of 0.24 eV (1.6%) and at most 1.0 eV, which passes the limit of 3% that was set beforehand. On 58 measured first bands of closed shells, many with heavy atoms, G₀W₀ is off by a mean of 0.15 eV (1.3%) and at most 0.5 eV, which passes the limit of 3% that was set beforehand. Radicals' aren't checked.", "On 16 measured polarisabilities (of hydrides, halides, three metallocenes and OsO4), ωB97M-V is off by a mean of 0.31 Å³ (3.6%), which passes the limit of 6% that was set beforehand, as do its trends. It had no case like this one, so this counts as unchecked."], "vertical_ionisation_energy_eV": {"ωB97M-V": 10.56, "PBE0-D3(BJ)": 10.04, "r²SCAN-D4": 9.72, "B2GP-PLYP-D3(BJ)": 10.56, "CCSD(T)": 10.75}, "Hartree–Fock_orbitals_[binding_eV,kinetic_eV,electrons]": [[10.9, 28.9, 2], [11.5, 24.0, 2, "moved to the ionisation energy"], [11.7, 26.1, 2], [11.9, 23.5, 2], [12.2, 24.0, 6], [12.4, 25.9, 2], [13.6, 21.8, 4], [14.2, 35.4, 2], [15.6, 27.8, 2], [15.7, 37.8, 2], [16.8, 29.8, 2], [18.0, 33.8, 4], [19.2, 35.6, 2], [19.7, 42.2, 2], [21.4, 27.7, 2], [25.0, 42.4, 4], [28.5, 14.8, 4], [29.0, 13.7, 2], [29.8, 43.8, 2], [31.2, 43.8, 2], [36.4, 49.5, 2], [308.0, 435.9, 10], [426.0, 601.9, 2]], "BEB_cross_section_Å²": {"12 eV": 0.361, "15 eV": 2.99, "20 eV": 8.03, "30 eV": 15.3, "50 eV": 21.5, "70 eV": 22.7, "100 eV": 22.1, "200 eV": 17.3, "500 eV": 10.1, "1000 eV": 6.08}, "its_peak": {"eV": 73, "Å²": 22.8}, "BEB_rate_coefficient_for_Maxwellian_electrons_m³_per_s": {"kT = 2 eV": {"value": 4e-16, "with_the_methods'_highest_and_lowest_ionisation_energies": [3.9e-16, 4.7e-16]}, "kT = 3 eV": {"value": 3.9e-15, "with_the_methods'_highest_and_lowest_ionisation_energies": [3.8e-15, 4.2e-15]}, "kT = 5 eV": {"value": 2.8e-14, "with_the_methods'_highest_and_lowest_ionisation_energies": [2.8e-14, 2.9e-14]}, "kT = 10 eV": {"value": 1.5e-13, "with_the_methods'_highest_and_lowest_ionisation_energies": [1.5e-13, 1.6e-13]}}, "on_G₀W₀'s_levels": {"G₀W₀_levels_[binding_eV,kinetic_eV,electrons,make-up]": [[10.9, 24.7, 4, "94% Cl 3p"], [11.2, 23.9, 2, "97% Cl 3p"], [11.2, 27.9, 2, "54% C 2p, 44% Cl 3p"], [11.5, 24.5, 6, "81% Cl 3p"], [12.1, 29.6, 2, "41% C 2p, 38% Cl 3p"], [12.8, 22.0, 2, "88% Cl 3p"], [12.8, 24.6, 2, "55% Cl 3p, 28% C 2p"], [13.0, 37.5, 2, "28% Cl 3p, 25% N 2p"], [14.5, 26.3, 2, "45% Cl 3p, 27% C 2p"], [14.5, 38.5, 2, "60% C 2p, 28% H 1s"], [15.4, 31.0, 2, "57% C 2p, 38% N 2p"], [16.4, 34.2, 4, "55% C 2p"], [17.5, 36.3, 2, "39% C 2p, 38% H 1s"], [17.7, 42.5, 2, "74% C 2p"], [19.4, 27.7, 2, "49% C 2p, 22% H 1s"], [22.1, 43.2, 4, "42% C 2p, 29% C 2s"], [24.0, 14.9, 4, "85% Cl 3s"], [24.5, 13.7, 2, "83% Cl 3s"], [25.8, 44.8, 2, "58% C 2s"], [26.7, 44.8, 2, "55% C 2s, 26% C 2p"], [30.9, 50.2, 2, "39% N 2s, 31% C 2s"], [281.8, 435.4, 10, "99% C 1s", "DFT's"], [394.7, 601.3, 2, "100% N 1s", "DFT's"]], "BEB_cross_section_Å²": {"12 eV": 0.583, "15 eV": 3.8, "20 eV": 9.59, "30 eV": 17.8, "50 eV": 24.3, "70 eV": 25.5, "100 eV": 24.5, "200 eV": 19.1, "500 eV": 11.0, "1000 eV": 6.63}, "its_peak": {"eV": 70, "Å²": 25.5}, "BEB_rate_coefficient_for_Maxwellian_electrons_m³_per_s": {"kT = 2 eV": 5.1e-16, "kT = 3 eV": 4.8e-15, "kT = 5 eV": 3.3e-14, "kT = 10 eV": 1.8e-13}, "agreement": "Its first level, at 10.84 eV, is 3% above ωB97M-V's vertical ionisation energy without its spin–orbit shift. Its peak is 12% above that on Hartree–Fock's levels, and its rate at kT = 3 eV is 24% above theirs."}, "in_ωB97M-V": {"dipole_moment_D": 8.9, "mean_polarisability_Å³": 18.8}, "atoms_in_ωB97X-D3(BJ)_Å": "Al 0.000 0.000 0.000; Cl 0.959 1.593 1.006; Cl 1.277 -1.465 -0.830; Cl -1.608 0.543 -1.259; C -0.901 -0.608 2.723; C -1.565 -1.323 3.713; C -2.260 -2.477 3.356; C -2.269 -2.879 2.019; C -1.582 -2.113 1.088; N -0.915 -1.001 1.442; H -0.339 0.303 2.935; H -1.533 -0.973 4.747; H -2.792 -3.061 4.112; H -2.800 -3.777 1.695; H -1.551 -2.376 0.029", "run_times": ["ωB97X-D3(BJ) relaxations of a neutral species, with its vibrations, and its single points in four functionals and with spin–orbit coupling, and its ions at that structure, its Hartree–Fock orbitals and its dipole in small fields, in PySCF (15 atoms): 943 s on 8 vCPUs (AMD EPYC).", "ωB97X-D3(BJ) single points of a neutral and its cation, with the neutral's Hartree–Fock orbitals and G0W0 levels, in PySCF (15 atoms): 152 s on 8 vCPUs (AMD EPYC)."]}